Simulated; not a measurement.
{"formula": "GdAl3(BO3)4", "space_group": "R32", "property": "phonon spectrum", "method": {"name": "harmonic phonons by finite displacements in r²SCAN", "program": "The DFT code for the forces and phonopy 4.13 for the interpolation, with our own scripts for the force constants and sums", "known_error": "In our tests of r²SCAN on magnetic insulators, mostly with a U, the highest optical frequency at Γ, without any longitudinal shift, was typically 1% from the measured one and at worst 35% (17 crystals), and the entropy, which lacks the spins' part, up to 22% too low (4)."}, "notes": ["The force constants are from frozen waves at 4 distinct wavevectors, on a superlattice that is at least 11 Å across.", "The LO–TO splitting is from Born charges and ε∞ found by perturbation theory with PBEsol, on the crystal as relaxed in PBEsol, so the longitudinal modes and the highest frequency are less sure than the rest.", "The optical frequencies at Γ are without the shift of the longitudinal modes.", "The sums over the modes are given whether or not the crystal survives to each temperature, and leave out anharmonicity, thermal expansion and the spins' part.", "An instability between the calculated wavevectors could be missed, as could a weak one to a uniform strain.", "The Debye temperature is that of a Debye spectrum with the same mean frequency, and can lie far from the usual one, which rests on the sound waves.", "The dispersion's lines are in the reciprocal axes of the conventional cell, and run from Γ up to the wave that doubles the primitive cell. A point with * is interpolated, which is least sure for the lowest branches, and can make a real mode imaginary. At ζ = 0 the longitudinal modes have their shift for that direction.", "Wavevectors q are in the reciprocal axes of the conventional cell. After ≡ comes the shortest equivalent one.", "The remaining notes are on the crystal's structure and ground state.", "The gap in r²SCAN is typically 20 to 30% too narrow, by our tests.", "r²SCAN can choose the wrong magnetic order, or give one to a crystal that really has none."], "caution": "The crystal's structure or ground state is in some doubt; see the notes after the results.", "structure": {"cell": {"a": 9.307, "c": 7.253}, "sites": [["Gd", "3a", 0, 0, 0], ["Al", "9d", 0.556, 0, 0], ["B", "3b", 0, 0, 0.5], ["B", "9e", 0.4424, 0, 0.5], ["O", "9e", 0.5908, 0, 0.5], ["O", "9e", 0.8513, 0, 0.5], ["O", "18f", 0.0335, 0.2185, 0.1898]], "relaxed_in": "r²SCAN", "starting_structure": "a measured one from the Crystallography Open Database"}, "values": {"has_imaginary_modes": false, "highest_frequency_cm-1": 1461, "optical_frequencies_at_gamma_cm-1": [64, 104, 104, 219, 224, 224, 248, 258, 258, 258, 292, 301, 301, 328, 336, 336, 374, 374, 381, 386, 401, 401, 419, 419, 450, 476, 476, 484, 488, 488, 530, 530, 556, 611, 611, 663, 672, 672, 672, 681, 702, 702, 756, 756, 772, 962, 994, 994, 1023, 1248, 1248, 1285, 1285, 1294, 1339, 1354, 1354], "highest_longitudinal_frequency_at_gamma_cm-1": 1457, "frequencies_at_zone_boundary_cm-1": {"q = (1/2, 0, 1/2)": [62, 82, 132, 164, 166, 176, 210, 222, 238, 252, 266, 268, 289, 301, 302, 319, 322, 330, 342, 349, 363, 384, 387, 399, 405, 419, 422, 453, 465, 482, 486, 490, 502, 513, 521, 545, 615, 633, 650, 660, 676, 688, 698, 705, 739, 741, 763, 800, 964, 1002, 1010, 1015, 1248, 1251, 1278, 1299, 1312, 1351, 1364, 1400], "q = (0, 1/2, 1) ≡ (1/2, 1/2, 0)": [66, 103, 121, 137, 197, 202, 216, 236, 251, 264, 279, 281, 287, 301, 303, 320, 331, 340, 353, 362, 367, 372, 387, 406, 415, 422, 432, 439, 454, 472, 474, 485, 489, 502, 511, 535, 629, 633, 646, 667, 679, 684, 699, 706, 713, 750, 776, 784, 979, 1004, 1005, 1022, 1219, 1238, 1264, 1302, 1338, 1341, 1364, 1461], "q = (0, 0, 3/2) ≡ (0, 1, 1/2)": [102, 113, 113, 193, 193, 201, 201, 207, 273, 273, 273, 285, 287, 287, 314, 314, 351, 355, 355, 366, 371, 371, 381, 409, 409, 413, 434, 434, 435, 455, 485, 485, 495, 529, 534, 534, 624, 624, 652, 670, 670, 688, 711, 711, 724, 724, 773, 778, 975, 1014, 1014, 1022, 1217, 1217, 1233, 1301, 1301, 1409, 1413, 1413]}, "dispersion_cm-1": {"(ζ, 0, 0)": {"ζ = 0": [0, 0, 0, 64, 104, 118, 219, 224, 224, 248, 258, 258, 259, 292, 301, 301, 328, 336, 341, 374, 381, 384, 386, 401, 405, 419, 420, 450, 476, 476, 484, 488, 523, 530, 556, 600, 611, 625, 663, 672, 672, 672, 681, 702, 707, 756, 766, 772, 962, 994, 996, 1023, 1248, 1274, 1285, 1294, 1307, 1339, 1354, 1457], "ζ = 3/4*": [93, 106, 114, 124, 189, 206, 215, 233, 238, 254, 278, 282, 291, 301, 316, 329, 333, 341, 345, 357, 365, 379, 384, 398, 416, 428, 432, 442, 452, 469, 470, 471, 497, 509, 528, 544, 608, 629, 638, 668, 684, 690, 701, 709, 717, 751, 763, 796, 972, 1005, 1012, 1020, 1221, 1237, 1253, 1304, 1316, 1350, 1391, 1450], "ζ = 3/2": [66, 103, 121, 137, 197, 202, 216, 236, 251, 264, 279, 281, 287, 301, 303, 320, 331, 340, 353, 362, 367, 372, 387, 406, 415, 422, 432, 439, 454, 472, 474, 485, 489, 502, 511, 535, 629, 633, 646, 667, 679, 684, 699, 706, 713, 750, 776, 784, 979, 1004, 1005, 1022, 1219, 1238, 1264, 1302, 1338, 1341, 1364, 1461]}, "(ζ, ζ, 0)": {"ζ = 0": [0, 0, 0, 64, 104, 118, 219, 224, 224, 248, 258, 258, 259, 292, 301, 301, 328, 336, 341, 374, 381, 384, 386, 401, 405, 419, 420, 450, 476, 476, 484, 488, 523, 530, 556, 600, 611, 625, 663, 672, 672, 672, 681, 702, 707, 756, 766, 772, 962, 994, 996, 1023, 1248, 1274, 1285, 1294, 1307, 1339, 1354, 1457], "ζ = 1/3*": [59, 92, 110, 125, 168, 194, 222, 244, 250, 253, 267, 277, 281, 302, 306, 319, 323, 342, 346, 355, 368, 382, 393, 395, 408, 418, 438, 439, 456, 459, 474, 487, 504, 509, 536, 553, 625, 631, 651, 668, 677, 681, 691, 706, 711, 751, 772, 781, 972, 1002, 1011, 1018, 1232, 1241, 1269, 1301, 1334, 1338, 1361, 1460], "ζ = 1/2": [66, 103, 121, 137, 197, 202, 216, 236, 251, 264, 279, 281, 287, 301, 303, 320, 331, 340, 353, 362, 367, 372, 387, 406, 415, 422, 432, 439, 454, 472, 474, 485, 489, 502, 511, 535, 629, 633, 646, 667, 679, 684, 699, 706, 713, 750, 776, 784, 979, 1004, 1005, 1022, 1219, 1238, 1264, 1302, 1338, 1341, 1364, 1461]}, "(0, 0, ζ)": {"ζ = 0": [0, 0, 0, 84, 104, 104, 219, 224, 224, 249, 258, 258, 258, 301, 301, 309, 329, 336, 336, 374, 374, 386, 401, 401, 414, 419, 419, 466, 476, 476, 488, 488, 513, 530, 530, 556, 611, 611, 664, 672, 672, 672, 702, 702, 745, 756, 756, 845, 962, 994, 994, 1023, 1248, 1248, 1285, 1285, 1294, 1339, 1354, 1354], "ζ = 3/4*": [101, 110, 116, 123, 180, 201, 223, 240, 252, 253, 255, 272, 274, 302, 307, 313, 322, 338, 343, 355, 362, 384, 387, 410, 415, 426, 442, 447, 461, 471, 478, 492, 494, 498, 519, 532, 593, 630, 632, 671, 679, 698, 704, 710, 726, 754, 758, 823, 969, 999, 1008, 1021, 1223, 1241, 1261, 1302, 1317, 1338, 1390, 1424], "ζ = 3/2": [102, 113, 113, 193, 193, 201, 201, 207, 273, 273, 273, 285, 287, 287, 314, 314, 351, 355, 355, 366, 371, 371, 381, 409, 409, 413, 434, 434, 435, 455, 485, 485, 495, 529, 534, 534, 624, 624, 652, 670, 670, 688, 711, 711, 724, 724, 773, 778, 975, 1014, 1014, 1022, 1217, 1217, 1233, 1301, 1301, 1409, 1413, 1413]}}, "density_of_states": {"bin_width_cm-1": 100, "percent_of_modes": [3, 6, 14, 16, 15, 6, 11, 9, 0, 2, 4, 0, 6, 6, 2]}, "mean_frequency_cm-1": 582, "mean_frequency_by_element_cm-1": {"Gd": 127, "Al": 418, "B": 916, "O": 550}, "debye_temperature_of_the_mean_frequency_K": 1117, "widest_gap_cm-1": 190, "branch_groups": [{"branches": 48, "range_cm-1": [0, 845], "kinetic_energy_percent": {"O": 62, "Al": 19, "B": 13}}, {"branches": 1, "range_cm-1": [962, 979], "kinetic_energy_percent": {"O": 97}}, {"branches": 3, "range_cm-1": [993, 1023], "kinetic_energy_percent": {"O": 98}}, {"branches": 8, "range_cm-1": [1213, 1461], "kinetic_energy_percent": {"B": 71, "O": 28}}], "zero_point_energy_meV_per_atom": 108.3, "vibrational_free_energy_meV_per_atom": {"50 K": 108, "100 K": 108, "200 K": 103, "298 K": 93, "600 K": 36, "1000 K": -90}, "vibrational_entropy_J_per_K_mol_atoms": {"50 K": 0.5, "100 K": 2.1, "200 K": 6.9, "298 K": 11.9, "600 K": 24.4, "1000 K": 35.6}, "isochoric_heat_capacity_J_per_K_mol_atoms": {"50 K": 1.1, "100 K": 4.0, "200 K": 10.3, "298 K": 14.6, "600 K": 20.7, "1000 K": 23.1}, "isochoric_specific_heat_at_298_K_J_per_g_K": 0.615, "mean_on_site_force_constant_N_per_m": {"Gd": 222, "Al": 314, "B": 640, "O": 377}, "rms_displacement_along_one_axis_at_298_K_Å": {"Gd": 0.072, "Al": 0.059, "B": 0.063, "O": 0.072}, "rms_displacement_along_one_axis_at_0_K_Å": {"Gd": 0.033, "Al": 0.042, "B": 0.049, "O": 0.052}, "rms_displacement_by_axis_at_298_K_Å": {"Gd": {"c": 0.071, "perpendicular to c": 0.072}, "Al": {"c": 0.061, "perpendicular to c": 0.058}, "B": {"c": 0.071, "perpendicular to c": 0.059}, "O": {"c": 0.08, "perpendicular to c": 0.068}}}, "measured": ["Measured: highest zone-centre phonon 1352 cm⁻¹ (powder, IR absorption in KBr)."], "ground_state": {"method": "r²SCAN", "program": "dft", "energy_above_hull_meV_per_atom": 0, "magnetic_order": "ferromagnetic", "kind_of_order_is_decided_in_this_method": false}, "notes_on_the_results": {"notes": ["The zone's boundary is listed only where a wave doubles the cell. The softest mode there has 77% of its kinetic energy on Gd and 17% on O. Gd moves furthest.", "The forces are those of its calculated ferromagnetic order at 0 K.", "The remaining notes are on the crystal's structure and ground state.", "The magnetic order is undecided, since the lowest states are too close to rank with confidence."]}, "run_times": {"this_property": ["r²SCAN single point (20 atoms, 4×4×4 k-mesh, spin-polarised): 24 s on 4 vCPUs (AMD EPYC).", "r²SCAN single point, 101 runs (spin-polarised): from 10 s (20 atoms, 4×4×4 k-mesh) to 38 s (40 atoms, 32 k-points) on 16 vCPUs, summing to 34 min.", "PBEsol single point, 2 runs (20 atoms, spin-polarised): 12 s (4×4×4 k-mesh) and 24 s (208 k-points) on 4 vCPUs (AMD EPYC).", "PBEsol relaxation (20 atoms, 4×4×4 k-mesh, spin-polarised, 5 steps): 18 s on 4 vCPUs (AMD EPYC).", "PBEsol single point with band energies, 2 runs (20 atoms, 208 k-points, spin-polarised): 15 s (bands at 65 k-points) and 17 s (bands at 60 k-points) on 16 vCPUs (AMD EPYC).", "PBEsol DFPT permittivity and Born charges with their ground state (20 atoms, 4×4×4 k-mesh, further k-points of its own for the field's response, spin-polarised): 23 s on 16 vCPUs (AMD EPYC).", "phonopy, phonon spectrum and thermal properties from given force constants (20 atoms): 5 s on 4 vCPUs (AMD EPYC).", "phonopy, phonon density of states from given force constants (20 atoms): 3 s on 4 vCPUs (AMD EPYC).", "phonopy, phonon dispersion from given force constants (20 atoms): 2 s on 4 vCPUs (AMD EPYC).", "Together these used 9.4 vCPU-hours."]}}